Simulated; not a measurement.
{"series": "Responses to fields and strains: Hf0.5Zr0.5O2 with n Ba on cation sites and n anion vacancies, in a cell of 32 formula units, as a (001) film at +2% strain", "what_changes": "the number n", "about": "These values are gathered from the members' own records, and the series may have further members that aren't given here. A pair of members is compared in the methods that have both. The methods disagree on it if two put it in opposite orders, each by more than any stated margin, and it's otherwise too close to tell if one is within that margin. Signs are counted likewise. A percentage is null where the mean size is within the margin. Agreement between methods doesn't show that they're right.", "quantities": [{"quantity": "the polar phase's static permittivity normal to the film", "methods_and_checks": ["DFT, for one domain at 0 K, from structures that the learned potential PET-MAD proposed. Each functional has its own relaxations. Against measurements, the static permittivity of stress-free cells in r²SCAN+rVV10 had errors of −31 to +145% (8 values) in HfO2 and its alloys and −11 to +27% (6 values) in ZrO2 and its alloys."], "members": [{"member": "n = 0 (Hf16Zr16O64)", "r²SCAN+rVV10": 25.7, "r²SCAN": 26.9, "PBEsol": 26.7, "LDA": 24.6}, {"member": "n = 1 (Zr16Hf15BaO63)", "r²SCAN+rVV10": 27.2, "r²SCAN": 28.9, "PBEsol": 28.2, "LDA": 25.9}, {"member": "n = 2 (Hf15Zr15Ba2O62)", "r²SCAN+rVV10": 28.3, "r²SCAN": 30.6, "PBEsol": 29.9, "LDA": 26.9}], "agreement": {"margin": 0.3, "all methods": {"on_each_member's_sign": {"agree": 3, "disagree": 0}, "on_each_pair's_order": {"agree": 3, "disagree": 0}}, "r²SCAN against r²SCAN+rVV10": {"on_each_member's_sign": {"agree": 3, "disagree": 0}, "on_each_pair's_order": {"agree": 3, "disagree": 0}, "mean_difference": 1.73, "mean_absolute_difference_as_percent_of_the_mean_size": 6.4, "mean_absolute_difference_in_changes_between_members_as_percent_of_their_mean_size": 42.3}, "PBEsol against r²SCAN+rVV10": {"on_each_member's_sign": {"agree": 3, "disagree": 0}, "on_each_pair's_order": {"agree": 3, "disagree": 0}, "mean_difference": 1.2, "mean_absolute_difference_as_percent_of_the_mean_size": 4.4, "mean_absolute_difference_in_changes_between_members_as_percent_of_their_mean_size": 23.1}, "LDA against r²SCAN+rVV10": {"on_each_member's_sign": {"agree": 3, "disagree": 0}, "on_each_pair's_order": {"agree": 3, "disagree": 0}, "mean_difference": -1.27, "mean_absolute_difference_as_percent_of_the_mean_size": 4.7, "mean_absolute_difference_in_changes_between_members_as_percent_of_their_mean_size": 11.5}}}, {"quantity": "the polar phase's e33, in C/m²", "methods_and_checks": ["DFT, for one domain at 0 K, from structures that the learned potential PET-MAD proposed. Each functional has its own relaxations. Signs are for an axis along the polarisation, as counted from the fluorite structure. This quantity wasn't checked against measurements in HfO2 or ZrO2."], "members": [{"member": "n = 0 (Hf16Zr16O64)", "r²SCAN+rVV10": -2.15, "r²SCAN": -2.11, "PBEsol": -2.08, "LDA": -2.17}, {"member": "n = 1 (Zr16Hf15BaO63)", "r²SCAN+rVV10": -2.14, "r²SCAN": -2.23, "PBEsol": -2.06, "LDA": -2.14}, {"member": "n = 2 (Hf15Zr15Ba2O62)", "r²SCAN": -2.19, "PBEsol": -2.19, "LDA": -2.2}]}, {"quantity": "the polar phase's d33 with its plane clamped, in pm/V", "methods_and_checks": ["DFT, for one domain at 0 K, from structures that the learned potential PET-MAD proposed. Each functional has its own relaxations. Signs are for an axis along the polarisation, as counted from the fluorite structure. This quantity wasn't checked against measurements in HfO2 or ZrO2."], "members": [{"member": "n = 0 (Hf16Zr16O64)", "r²SCAN+rVV10": -6.04, "r²SCAN": -5.87, "PBEsol": -6.06, "LDA": -6.19}, {"member": "n = 1 (Zr16Hf15BaO63)", "r²SCAN+rVV10": -6.43, "r²SCAN": -6.84, "PBEsol": -6.45, "LDA": -6.45}, {"member": "n = 2 (Hf15Zr15Ba2O62)", "r²SCAN": -7.7, "PBEsol": -7.97, "LDA": -7.4}]}, {"quantity": "the monoclinic phase's static permittivity normal to the film, with its long axis (when stress-free) in the film's plane and its twofold axis in the film's plane", "methods_and_checks": ["DFT, for one domain at 0 K, from structures that the learned potential PET-MAD proposed. Each functional has its own relaxations. Against measurements, the static permittivity of stress-free cells in r²SCAN+rVV10 had errors of −31 to +145% (8 values) in HfO2 and its alloys and −11 to +27% (6 values) in ZrO2 and its alloys."], "members": [{"member": "n = 0 (Hf16Zr16O64)", "r²SCAN+rVV10": 20.9, "r²SCAN": 21.4, "PBEsol": 22.1, "LDA": 21.0}, {"member": "n = 1 (Zr16Hf15BaO63)", "r²SCAN+rVV10": 20.9, "r²SCAN": 21.4, "PBEsol": 22.1, "LDA": 20.9}, {"member": "n = 2 (Hf15Zr15Ba2O62)", "r²SCAN+rVV10": 20.6, "r²SCAN": 21.1, "PBEsol": 21.8, "LDA": 20.6}], "agreement": {"margin": 0.2, "all methods": {"on_each_member's_sign": {"agree": 3, "disagree": 0}, "on_each_pair's_order": {"agree": 2, "disagree": 0, "too_close_to_tell": 1}}, "r²SCAN against r²SCAN+rVV10": {"on_each_member's_sign": {"agree": 3, "disagree": 0}, "on_each_pair's_order": {"agree": 2, "disagree": 0, "too_close_to_tell": 1}, "mean_difference": 0.5, "mean_absolute_difference_as_percent_of_the_mean_size": 2.4, "mean_absolute_difference_in_changes_between_members_as_percent_of_their_mean_size": null}, "PBEsol against r²SCAN+rVV10": {"on_each_member's_sign": {"agree": 3, "disagree": 0}, "on_each_pair's_order": {"agree": 2, "disagree": 0, "too_close_to_tell": 1}, "mean_difference": 1.2, "mean_absolute_difference_as_percent_of_the_mean_size": 5.8, "mean_absolute_difference_in_changes_between_members_as_percent_of_their_mean_size": null}, "LDA against r²SCAN+rVV10": {"on_each_member's_sign": {"agree": 3, "disagree": 0}, "on_each_pair's_order": {"agree": 2, "disagree": 0, "too_close_to_tell": 1}, "mean_difference": 0.0333, "mean_absolute_difference_as_percent_of_the_mean_size": 0.2, "mean_absolute_difference_in_changes_between_members_as_percent_of_their_mean_size": null}}}, {"quantity": "the tetragonal phase's static permittivity normal to the film, with its fourfold axis in the film's plane", "methods_and_checks": ["DFT, for one domain at 0 K, from structures that the learned potential PET-MAD proposed. Each functional has its own relaxations. Against measurements, the static permittivity of stress-free cells in r²SCAN+rVV10 had errors of −31 to +145% (8 values) in HfO2 and its alloys and −11 to +27% (6 values) in ZrO2 and its alloys."], "members": [{"member": "n = 1 (Zr16Hf15BaO63)", "note": "In every method the tetragonal cell has distorted with the cell's own period, and only 22 to 41% of the Hf and Zr that could have eight bonds keep them. That can halve its permittivity.", "r²SCAN+rVV10": 41.9, "r²SCAN": 42.2, "PBEsol": 46.6, "LDA": 48.2}, {"member": "n = 2 (Hf15Zr15Ba2O62)", "note": "In every method the tetragonal cell has distorted with the cell's own period, and only 27% of the Hf and Zr that could have eight bonds keep them. That can halve its permittivity.", "r²SCAN+rVV10": 34.2, "r²SCAN": 36.9, "PBEsol": 36.7, "LDA": 32.0}], "agreement": {"margin": 0.4, "all methods": {"on_each_member's_sign": {"agree": 2, "disagree": 0}, "on_each_pair's_order": {"agree": 1, "disagree": 0}}, "r²SCAN against r²SCAN+rVV10": {"on_each_member's_sign": {"agree": 2, "disagree": 0}, "on_each_pair's_order": {"agree": 1, "disagree": 0}, "mean_difference": 1.5, "mean_absolute_difference_as_percent_of_the_mean_size": 3.9, "mean_absolute_difference_in_changes_between_members_as_percent_of_their_mean_size": 31.2}, "PBEsol against r²SCAN+rVV10": {"on_each_member's_sign": {"agree": 2, "disagree": 0}, "on_each_pair's_order": {"agree": 1, "disagree": 0}, "mean_difference": 3.6, "mean_absolute_difference_as_percent_of_the_mean_size": 9.5, "mean_absolute_difference_in_changes_between_members_as_percent_of_their_mean_size": 28.6}, "LDA against r²SCAN+rVV10": {"on_each_member's_sign": {"agree": 2, "disagree": 0}, "on_each_pair's_order": {"agree": 1, "disagree": 0}, "mean_difference": 2.05, "mean_absolute_difference_as_percent_of_the_mean_size": 11.2, "mean_absolute_difference_in_changes_between_members_as_percent_of_their_mean_size": 110.4}}}]}